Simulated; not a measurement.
{"formula": "La3AuZn", "space_group": "Cmcm", "property": "relaxed structure and formation energy", "method": {"name": "r²SCAN", "program": "dft", "known_error": "On alloys and other crystals with few anions or none in our tests, it missed measured formation enthalpies by 0.05 eV per atom and volumes by 1.5% on average. Its competing phases and elements may have used any of our builds. Put on one zero, their energies agreed within 0.13 meV per atom in nine of ten, but about one magnetic run in fifty ended in another state."}, "notes": ["A learned potential took the relaxation's first steps, and DFT finished it. No distortion of lower symmetry was looked for, except any that an order of spins or orbitals brings, so the crystal may be unstable against one.", "The values with spin–orbit coupling rest on a further run, with no atom moved and the spins started along c. All the others leave it out.", "The hull is built from a list of measured and predicted phases of these elements, in the same method. Most of those were relaxed by a learned potential and then loosely by DFT, which in a few left the potential's cell as it was.", "In our tests the cohesive energies of 22 transition metals missed by 0.4 eV per atom on average, and a compound carries its elements' errors in proportion.", "The states at the Fermi level are averaged over about 0.1 eV.", "A label such as La1 counts that element's sites, in the structure's order.", "The formation energy is relative to double hcp La, fcc Au and hcp Zn.", "Our list of phases has no other structure of this formula, so none was compared.", "r²SCAN can give a metal moments that are too large, or that the real one lacks, and can choose the wrong order."], "structure": {"cell": {"a": 5.388, "b": 20.081, "c": 5.394}, "sites": [["La", "4c", 0, 0.0673, 0.25], ["La", "4c", 0, 0.2484, 0.25], ["La", "4c", 0, 0.4298, 0.25], ["Au", "4c", 0, 0.6567, 0.25], ["Zn", "4c", 0, 0.8458, 0.25]], "relaxed_in": "r²SCAN", "before_relaxation": {"source": "a calculated one from the Alexandria database", "space_group": "Cmcm", "cell": {"a": 5.39, "b": 19.841, "c": 5.394}, "sites": [["La", "4c", 0, 0.0626, 0.25], ["La", "4c", 0, 0.2478, 0.25], ["La", "4c", 0, 0.4318, 0.25], ["Au", "4c", 0, 0.657, 0.25], ["Zn", "4c", 0, 0.8484, 0.25]]}}, "values": {"formation_energy_eV_per_atom": -0.462, "energy_above_hull_meV_per_atom": 49, "cohesive_energy_eV_per_atom": 3.8, "band_gap_eV": 0.0, "states_at_fermi_level_per_eV_per_atom": 0.75, "unenhanced_sommerfeld_coefficient_mJ_per_K2_per_mol_of_atoms": 1.77, "density_g_per_cm3": 7.73, "volume_Å3_per_atom": 29.18, "magnetic_order": "antiferromagnetic", "kind_of_order_is_decided_in_this_method": true, "net_moment_μB_per_formula_unit": 0.0, "formation_energy_with_spin_orbit_eV_per_atom": -0.47, "band_gap_with_spin_orbit_eV": 0.0, "states_at_fermi_level_with_spin_orbit_per_eV_per_atom": 0.74, "dimensions_of_bonding": 3, "is_polar": false, "nearest_neighbours_Å": {"La–Zn": 3.18, "La–Au": 3.21}, "neighbours": {"La1": "2 Zn at 3.21 Å, 2 Au at 3.24 Å and 9 La at 3.64 to 3.86 Å", "La2": "4 Au (2 at 3.26 and 2 at 3.30 Å), 4 Zn (2 at 3.29 and 2 at 3.33 Å) and 6 La (2 at 3.64 and 4 at 3.81 Å)", "La3": "2 Zn at 3.18 Å, 2 Au at 3.21 Å and 9 La at 3.64 to 3.90 Å", "Au": "8 La at 3.21 to 3.30 Å [cube]", "Zn": "8 La at 3.18 to 3.33 Å"}, "shortest_distances_of_other_pairs_Å": {"Au–Zn": 3.8}, "lowest_mixture_of_other_formulas": [{"formula": "La2Au", "space_group": "Pnma", "share_of_atoms": 0.6, "formation_energy_eV_per_atom": -0.632, "structure_is_from": "the Materials Project"}, {"formula": "LaZn", "space_group": "Pm-3m", "share_of_atoms": 0.4, "formation_energy_eV_per_atom": -0.329, "structure_is_from": "the Materials Project"}], "energy_above_that_mixture_meV_per_atom": 49}, "run_times": {"relaxation_and_ground_state": ["The learned potential PET-MAD, first guess at the structure, which DFT may not use (10 atoms): 12 s on 4 vCPUs (AMD EPYC).", "r²SCAN single point, 9 runs (10 atoms): from 16 s (160 k-points, light settings) to 2.0 min (160 k-points, spin-polarised, light settings) on 4 vCPUs (AMD EPYC), summing to 8.5 min.", "r²SCAN single point, 17 runs (spin-polarised): from 22 s (10 atoms, 320 k-points) to 1.9 min (20 atoms, 96 k-points, light settings) on 16 vCPUs, summing to 17 min.", "r²SCAN relaxation (10 atoms, 189 k-points, spin-polarised, 5 steps): 30 s on 16 vCPUs (AMD EPYC).", "r²SCAN single point with band energies (20 atoms, 160 k-points, bands at 114 k-points, spin-polarised): 2.4 min on 16 vCPUs (AMD EPYC).", "r²SCAN single point with density of states (20 atoms, 36 k-points, 288-point k-mesh for the density of states, spin-polarised): 48 s on 16 vCPUs (Intel Xeon).", "r²SCAN+SOC single point with density of states (20 atoms, 36 k-points, 288-point k-mesh for the density of states): 4.4 min on 16 vCPUs (AMD EPYC).", "Together these used 7.1 vCPU-hours."]}}